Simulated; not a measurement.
{"step": "Hf(N(CH3)2)3(NH2)(Cp)* → Hf(HN(CH3)2)(N(CH3)2)2Cp(NH)*", "abbreviations": {"Cp": "cyclopentadienyl, C5H5"}, "face": "HfN(100)", "about": "Part of a network of reactions for the thermal atomic layer deposition of HfN on itself. The slab was cut from the crystal at rev-vdW-DF2's lattice (a = 4.529 Å), and is 6.9 Å thick, with its lowest 50% of atoms held and Hf and N outermost. In rev-vdW-DF2 it had the lowest surface energy of 6 endings with the film's own formula, of 6 low-index faces that aren't polar, each in its smallest cell. In rev-vdW-DF2's tests of this slab with Cl, CO and an adatom, a finer k-mesh than the energies' moved an energy of adsorption by up to 0.02 eV (1.1%), a wider cell (where the site was the same) by 0.01 eV (0.6%), and more held layers by 0.07 eV (3.0%), where the percentages are of those energies' mean size. Its low work function can bring the program's warning of density in the vacuum, but 7.5 Å more vacuum moved the energies of NH₃, NH₂ and Br by at most 0.001 eV (0.1% of their binding). Vibrations are taken on a rigid slab, so by the reduced mass the stretch of a bond to one of its N, other than H's, can be a quarter or more too low.", "method": "Plane-wave PAW DFT in our DFT code. rev-vdW-DF2 made the structures and vibrations, from starts that learned potentials proposed, and r²SCAN+rVV10, optB88-vdW and RPBE are single points on those structures. optB88-vdW is close kin to rev-vdW-DF2, so their agreement shows little, and RPBE has no dispersion, so it binds large fragments too weakly. A star marks what is adsorbed. Each fragment is alone in its cell on a clean face, where a film that grows is crowded and rough. Energies are electronic, with no zero-point energy unless they say so. The slab is Hf60N60, with its lowest 60 atoms held, in a cell of 1.54 nm² by 27.5 Å, with a dipole correction. Its k-mesh is 2×2 shifted for structures and 3×3 shifted for energies, which are extrapolated from a Gaussian smearing of 0.2 eV. Each energy had a search for lower electronic states. rev-vdW-DF2's also tested for a magnet, and the other methods have spin only where it found one. Wavenumbers are with the slab held still, so by the reduced mass the stretch of a bond to one of its atoms is too low, by up to about half where that atom is much the lighter. Reactants and products are each at their lowest found, and apart, from runs that aren't among those timed here. Atoms count as bonded within 1.22 times the sum of their covalent radii plus 0.1 Å, and hollows of different stacking aren't told apart.", "search": "The learned potential PET-MAD began 18 scans and 40 guesses with the bonds half made, and refined the lowest, which it also tried at 24 other places. Another learned potential climbed from 32 copies of the lowest tops. DFT tried 3 of the lowest paths, and a lower one may exist. Moves between sites and conformers are taken to be faster than the step. One calculator jumped between all these structures, which is the likely cause of any warning on its trajectory's energy.", "known_errors": ["Against 15 barriers of small molecules on Ru, Rh, Ir and NiAl, derived from measurements (three are those of functionals that match molecular beams, one of them RPBE), the mean absolute error was 0.41 eV (46% of the mean size) in rev-vdW-DF2, 0.50 (55%) in r²SCAN+rVV10, 0.35 (39%) in optB88-vdW and 0.16 (18%) in RPBE. On average rev-vdW-DF2 put the 7 from the gas 0.56 eV (77%) too low, the 5 splittings on the surface 0.29 eV (31%) too low and the 3 recombinations 0.28 eV (22%) too high. In rev-vdW-DF2, 29 differences between them of over 0.2 eV (0.87 on average) were 58% off, and 86% had the right sign. So rev-vdW-DF2 missed our pass mark (0.2 eV and 25%, with differences under 50% off and 85% right in sign). RPBE met it. Trends between faces are barely tested. No measured case had a halogen, a precursor or a large ligand, or was on Mo or a silicide.", "In all 26 whole reactions that were checked against tabulated enthalpies (of metal halides, carbonyls and RuO₄), all four methods put the way from the gaseous precursor to the film too far uphill, by a mean 1.6 to 1.9 eV a molecule (47% to 57% of the mean size). Their spread doesn't show this error, and how it's shared among the steps is unknown.", "A random 162 steps were searched again on PET-MAD alone, about three times as hard and from another seed. In rev-vdW-DF2 its top was over 0.1 eV lower (about 14% of a typical barrier) in 24, and that much higher in 11. Only 10 of the lower ones were converged saddles that lead to the products, and those were at most 0.5 eV lower.", "As a test of the program alone, VASP made r²SCAN+rVV10 single points on the same structures for 1099 steps of smaller fragments without spin. Its barriers differed from our DFT code's by a mean 0.004 eV (0.6% of their mean size), and by at most 0.03."], "outcome": "The top is a saddle that was converged on DFT's forces, with a negative curvature along its mode. DFT relaxations from its two sides gave the structures before and after it. Those could stop at 0.05 eV/Å, so either may be a shelf and no true minimum.", "top_above_the_reactants_eV": {"rev-vdW-DF2": 1.91, "r²SCAN+rVV10": 2.08, "optB88-vdW": 1.98, "RPBE": 1.04, "range": "1.04 eV, 59% of their mean size (0.17 eV without RPBE)"}, "reaction_energy_eV": {"rev-vdW-DF2": 0.04, "r²SCAN+rVV10": 0.11, "optB88-vdW": 0.03, "RPBE": -0.45, "range": "0.56 eV, 356% of their mean size (0.08 eV without RPBE)", "signs": "differ, but only by RPBE's"}, "rates": {"about": "By transition-state theory, at kT/h over the highest in free energy of the top and the two sides, with no tunnelling, diffusion or count of equivalent paths. Where two fragments meet, a constant is per site, and is to be multiplied by both coverages. The adsorbate's atoms vibrate harmonically on a rigid slab, with imaginary modes and those under 50 cm⁻¹ raised to that, which understates the entropy of what is loosely bound.", "°C": [200, 300, 400], "forward": {"rev-vdW-DF2_zero_point_change_to_the_top_eV": -0.17, "rev-vdW-DF2_prefactor_over_the_top_at_300_°C_per_s": "5.7e+13", "log10_rate_constant_per_s": {"rev-vdW-DF2": [-4.8, -1.5, 0.8], "r²SCAN+rVV10": [-6.6, -3.0, -0.5], "optB88-vdW": [-5.5, -2.1, 0.3], "RPBE": [4.4, 6.1, 7.3], "range": [11.0, 9.1, 7.8], "range_without_RPBE": [1.8, 1.5, 1.3]}}, "backward": {"rev-vdW-DF2_zero_point_change_to_the_top_eV": -0.13, "rev-vdW-DF2_prefactor_over_the_top_at_300_°C_per_s": "1.6e+13", "log10_rate_constant_per_s": {"rev-vdW-DF2": [-5.4, -2.1, 0.2], "r²SCAN+rVV10": [-6.4, -3.0, -0.5], "optB88-vdW": [-6.2, -2.8, -0.4], "RPBE": [-1.3, 1.2, 3.0], "range": [5.1, 4.2, 3.5], "range_without_RPBE": [1.0, 0.9, 0.7]}}}, "in_rev-vdW-DF2": {"apart": {"Hf(N(CH3)2)3(NH2)(Cp)*": "Hf to 4 Hf and 1 N; N to 1 Hf (×4)", "Hf(HN(CH3)2)(N(CH3)2)2Cp(NH)*": "Hf to 4 Hf and 1 N; N to 1 Hf (×3); C to 1 Hf"}, "along_the_path": {"before": {"eV_against_the_top_on_the_structures_mesh": -0.76, "parting_N39–H41_Å": 1.03, "forming_N6–H41_Å": 2.62, "bonded": "H to 1 Hf (×2); N to 1 Hf (×2); C to 1 Hf"}, "top": {"eV_against_the_top_on_the_structures_mesh": 0.0, "parting_N39–H41_Å": 1.29, "forming_N6–H41_Å": 1.35, "bonded": "N to 1 Hf (×2)"}, "after": {"eV_against_the_top_on_the_structures_mesh": -0.53, "parting_N39–H41_Å": 2.14, "forming_N6–H41_Å": 1.03, "bonded": "N to 1 Hf (×2); C to 1 Hf; H to 1 Hf"}}, "at_the_top": {"bonds_to_the_slab_Å": {"N15–Hf(s)": [2.53], "N39–Hf(s)": [2.19]}, "own_bonds_Å": {"Hf1–N6": 2.37, "C2–N6": 1.44, "N6–C7": 1.45, "Hf1–N15": 2.32, "C11–N15": 1.48, "N15–C16": 1.48, "Hf1–N24": 2.1, "C20–N24": 1.46, "N24–C25": 1.44, "Hf1–C29": 2.55, "Hf1–C31": 2.53, "C29–C31": 1.42, "Hf1–C33": 2.52, "C31–C33": 1.42, "Hf1–C35": 2.53, "C33–C35": 1.42, "Hf1–C37": 2.56, "C29–C37": 1.41, "C35–C37": 1.42, "Hf1–N39": 2.14, "Hf1–H41": 2.21, "N6–H41": 1.35, "N39–H41": 1.29}, "bader_charge_e": -0.86, "bader_charges_e": {"Hf1": 2.32, "C2": 0.29, "N6": -1.13, "C7": 0.34, "C11": 0.29, "N15": -1.16, "C16": 0.28, "C20": 0.34, "N24": -1.16, "C25": 0.3, "C29": -0.14, "C31": -0.15, "C33": -0.14, "C35": -0.16, "C37": -0.14, "N39": -1.44}, "work_function_eV": {"clean": 2.87, "with_it": 2.47}, "d_band_centre_of_the_bonded_atoms_when_clean_eV": 1.44, "largest_move_of_a_slab_atom_Å": 0.2, "wavenumbers_cm-1": "1299i 40 43 58 70 82 84 98 116 119 137 144 160 168 176 184 193 213 216 224 239 244 249 251 256 276 278 280 300 310 331 358 398 408 423 431 475 480 523 555 602 604 615 742 787 794 797 836 839 875 882 884 933 949 1009 1013 1020 1030 1041 1044 1052 1061 1062 1072 1077 1102 1106 1113 1131 1136 1147 1191 1202 1230 1252 1346 1351 1353 1367 1369 1390 1403 1407 1408 1422 1423 1424 1429 1432 1435 1436 1440 1446 1451 1461 1462 1476 1509 1585 2694 2717 2769 2817 2825 2828 2845 2850 2859 2875 2888 2891 2905 2909 3003 3003 3020 3050 3131 3134 3145 3149 3158 3340", "structure_Å": "Hf1 0.00 0.00 3.68; C2 0.97 3.02 2.76; H3 1.75 3.50 2.11; H4 0.05 2.80 2.19; H5 0.68 3.82 3.48; N6 1.48 1.83 3.40; C7 2.70 2.14 4.13; H8 3.21 1.23 4.45; H9 3.41 2.71 3.49; H10 2.51 2.77 5.02; C11 -2.78 -1.52 3.00; H12 -3.35 -2.30 2.45; H13 -3.31 -0.57 2.89; H14 -2.84 -1.81 4.07; N15 -1.39 -1.44 2.51; C16 -0.84 -2.80 2.66; H17 -0.94 -3.19 3.68; H18 0.22 -2.83 2.36; H19 -1.44 -3.53 2.04; C20 -1.53 2.50 4.75; H21 -1.50 3.52 4.31; H22 -2.46 2.44 5.34; H23 -0.68 2.42 5.44; N24 -1.48 1.48 3.71; C25 -2.50 1.78 2.74; H26 -3.52 1.87 3.18; H27 -2.57 0.98 1.98; H28 -2.33 2.78 2.25; C29 1.65 -0.76 5.48; H30 2.71 -0.70 5.27; C31 0.84 0.26 6.05; H32 1.19 1.25 6.35; C33 -0.48 -0.23 6.15; H34 -1.34 0.32 6.54; C35 -0.50 -1.54 5.62; H36 -1.37 -2.19 5.57; C37 0.82 -1.88 5.22; H38 1.14 -2.81 4.77; N39 1.53 -0.43 2.25; H40 2.29 -1.05 2.56; H41 1.77 0.78 2.61; Hf(s) -1.48 -1.09 0.00; Hf(s) 1.62 -0.32 0.06"}}, "run_times": ["a search for a fragment's poses with the learned potential PET-MAD (161 atoms): 2,799 s on 16 vCPUs (Intel Xeon).", "a search for a step's saddles with the learned potential PET-MAD (161 atoms): 1,644 s on 16 vCPUs (AMD EPYC).", "rev-vdW-DF2 search for a saddle and its ends in our DFT code, with the learned potential PET-MAD choosing the steps, 2 runs (161 atoms): 1,897 to 14,611 s each on 16 vCPUs (AMD EPYC, Intel Xeon).", "rev-vdW-DF2 relaxation of a slab in our DFT code (120 atoms): 125 s on 16 vCPUs (AMD EPYC).", "a run of our DFT code that needed more memory, 2 runs (120 to 161 atoms): 289 to 345 s each on 16 vCPUs (AMD EPYC).", "rev-vdW-DF2 single point on a slab in our DFT code, with a search for lower electronic states, 2 runs (120 to 161 atoms): 867 to 1,102 s each on 32 vCPUs (Intel Xeon).", "r²SCAN+rVV10 single point on a slab in our DFT code, with a search for lower electronic states, 2 runs (120 to 161 atoms): 654 to 994 s each on 16 vCPUs (AMD EPYC, Intel Xeon).", "optB88-vdW single point on a slab in our DFT code, with a search for lower electronic states, 2 runs (120 to 161 atoms): 323 to 663 s each on 16 vCPUs (Intel Xeon).", "RPBE single point on a slab in our DFT code, with a search for lower electronic states, 2 runs (120 to 161 atoms): 226 to 442 s each on 16 vCPUs (Intel Xeon).", "rev-vdW-DF2 single point on a slab in our DFT code, with a search for lower electronic states (120 atoms): 122 s on 16 vCPUs (AMD EPYC).", "searches for saddles and their ends with a learned potential, and not DFT (161 atoms): 39 s on one shared H100.", "rev-vdW-DF2 force constants of an adsorbate by finite differences in our DFT code, 7 runs (161 atoms): 1,606 to 2,969 s each on 16 vCPUs (AMD EPYC, Intel Xeon)."]}